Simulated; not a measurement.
{"formula": "CaGa2", "space_group": "P6_3/mmc", "property": "orbital make-up of the electronic states", "method": {"name": "r²SCAN, with Löwdin's projections of the states", "program": "our DFT code", "known_error": "In our tests on 61 crystals, our DFT code and VASP agreed within 0.05 eV on a centre and 1 point on a share nine times in ten, but another choice of orbitals often changes a share by 10 to 60% of itself, and typically moves a centre by 0.1 eV, or by 0.3 for an early metal's d and 0.7 for a metal's p."}, "notes": ["Our DFT code projects the states on free atoms' orbitals, made orthogonal by Löwdin's method, and our own script averages over energy, so counts and shares are approximate.", "A shell's centre is the mean energy of the middle 80% of its filled states, over all its element's atoms, and its marks are the means around their 10% and 90% points. Its count includes its share of the bonds, so a formally empty shell has one too.", "Energies are from the Fermi level, and states are counted down to −17 eV. A shell may have gaps between its marks, so its centre is a mean and needn't be a level. Weight in a distant band can pull a mark far out, and the centre too.", "Densities of states are of both spins, and are converged to about 5%, except beside narrow peaks and in dips. Those at the Fermi level are averaged over about 0.1 eV, so beside a steep edge they take in its tail.", "The rest of the states lies in shells that aren't named, such as most elements' outer s, or in no orbital, as between the atoms. Most metals' empty p shells aren't projected on, so their neighbours' counts and shares take in part of that weight.", "The empty d shell of Ca is projected on for the shares, and not for the counts.", "The d shell of Ca is wide enough to take in part of the neighbours' states, so its weight at the Fermi level can be too high."], "structure": {"cell": {"a": 4.443, "c": 7.366}, "sites": [["Ca", "2b", 0, 0, 0.25], ["Ga", "4f", "1/3", "2/3", 0.0432]], "relaxed_in": "r²SCAN", "starting_structure": "a calculated one from the Materials Project"}, "values": {"filled_shells": {"Ga 4s": {"electrons_per_atom": 1.2, "centre_eV": -6.95, "lower_mark_eV": -9.1, "upper_mark_eV": -3.5}, "Ga 4p": {"electrons_per_atom": 2.5, "centre_eV": -2.95, "lower_mark_eV": -7.2, "upper_mark_eV": -1.2}}, "states_at_the_fermi_level_per_eV_per_atom": 0.092, "mean_states_per_eV_per_atom_in_ranges_from_the_fermi_level": {"−1.5 to 0 eV": 0.26, "−0.3 to 0 eV": 0.066, "0 to 0.3 eV": 0.13, "0 to 1.5 eV": 0.44}, "shares_at_the_fermi_level_percent": {"Ga 4p": 43, "Ca 3d": 39, "Ga 4s": 9, "the rest": 9}, "states_at_the_fermi_level_per_eV_per_atom_of_its_element": {"Ca 3d": 0.11, "Ga 4s": 0.013, "Ga 4p": 0.059}}, "ground_state": {"method": "r²SCAN", "program": "our DFT code", "energy_above_hull_meV_per_atom": 0, "magnetic_order": "none"}, "notes_on_the_results": {"notes": ["Within 1.5 eV of the Fermi level the density of states, per eV and atom and averaged over about 0.1 eV, is highest (0.71) at +1.05 eV. Within 1.5 eV of the Fermi level it is lowest (0.062) at −0.20 eV."]}, "run_times": {"this_property": ["Our DFT code, r²SCAN single point with density of states, 2 runs (6 atoms, 405 k-points, 2,601-point k-mesh for the density of states): 13 to 14 s each on 4 vCPUs (AMD EPYC).", "Of these, the runs added for the analysis of the shells used 52 vCPU-seconds.", "Of these, the runs added for the analysis of the Fermi level used 56 vCPU-seconds."]}}